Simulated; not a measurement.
{"formula": "Mg3Ni20P6", "space_group": "Fm-3m", "property": "orbital make-up of the electronic states", "method": {"name": "r²SCAN, with Löwdin's projections of the states", "program": "our DFT code", "known_error": "In our tests on 61 crystals, our DFT code and VASP agreed within 0.05 eV on a centre and 1 point on a share nine times in ten, but another choice of orbitals often changes a share by 10 to 60% of itself, and typically moves a centre by 0.1 eV, or by 0.3 for an early metal's d and 0.7 for a metal's p."}, "notes": ["Our DFT code projects the states on free atoms' orbitals, made orthogonal by Löwdin's method, and our own script averages over energy, so counts and shares are approximate.", "A shell's centre is the mean energy of the middle 80% of its filled states, over all its element's atoms, and its marks are the means around their 10% and 90% points. Its count includes its share of the bonds, so a formally empty shell has one too.", "Energies are from the Fermi level, and states are counted down to −12 eV, or −17 for P 3p. A shell may have gaps between its marks, so its centre is a mean and needn't be a level. Weight in a distant band can pull a mark far out, and the centre too.", "Densities of states are of both spins, and are converged to about 5%, except beside narrow peaks and in dips. Those at the Fermi level are averaged over about 0.1 eV, so beside a steep edge they take in its tail.", "The rest of the states lies in shells that aren't named, such as most elements' outer s, or in no orbital, as between the atoms. Most metals' empty p shells aren't projected on, so their neighbours' counts and shares take in part of that weight."], "caution": "The crystal's structure or ground state is in some doubt; see the notes after the results.", "structure": {"cell": {"a": 10.997}, "sites": [["Mg", "4a", 0, 0, 0], ["Mg", "8c", 0.25, 0.25, 0.25], ["Ni", "32f", 0.3843, 0.3843, 0.3843], ["Ni", "48h", 0, 0.175, 0.175], ["P", "24e", 0.2639, 0, 0]], "relaxed_in": "r²SCAN", "starting_structure": "a calculated one from the Materials Project"}, "values": {"filled_shells": {"Ni 3d": {"electrons_per_atom": 8.9, "centre_eV": -2.19, "lower_mark_eV": -4.1, "upper_mark_eV": -0.8}, "P 3p": {"electrons_per_atom": 3.9, "centre_eV": -6.17, "lower_mark_eV": -7.8, "upper_mark_eV": -2.9}}, "states_at_the_fermi_level_per_eV_per_atom": 0.17, "mean_states_per_eV_per_atom_in_ranges_from_the_fermi_level": {"−1.5 to 0 eV": 1.27, "−0.3 to 0 eV": 0.41, "0 to 0.3 eV": 0.3, "0 to 1.5 eV": 0.37}, "shares_at_the_fermi_level_percent": {"Ni 3d": 73, "P 3p": 8, "the rest": 19}, "states_at_the_fermi_level_per_eV_per_atom_of_its_element": {"Ni 3d": 0.18, "P 3p": 0.068}}, "ground_state": {"method": "r²SCAN", "program": "our DFT code", "energy_above_hull_meV_per_atom": 0, "magnetic_order": "none"}, "notes_on_the_results": {"notes": ["Within 1.5 eV of the Fermi level the density of states, per eV and atom and averaged over about 0.1 eV, is highest (2.45) at the lower end of that range. Within 1.5 eV of the Fermi level it is lowest (0.17) at the Fermi level.", "The remaining notes are on the crystal's structure and ground state.", "The ground state's bands, in r²SCAN, touch or overlap only slightly, and that functional can close a real gap."]}, "run_times": {"this_property": ["Our DFT code, r²SCAN single point with density of states (29 atoms, 6×6×6 k-mesh, 11×11×11 k-mesh for the density of states): 64 s on 16 vCPUs (AMD EPYC)."]}}